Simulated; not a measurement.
{"formula": "Ba2SrU3N8", "space_group": "R3m", "property": "elastic stiffness", "method": {"name": "r²SCAN, from the stresses under strains of about 1% with the atoms relaxed, at 0 K", "program": "dft", "known_error": "In our tests of r²SCAN on semiconductors and insulators without moments, the bulk modulus was typically 6% from the measured one (167 crystals), and the shear modulus 4%, mostly too high (57)."}, "notes": ["The constants are the independent ones, in Voigt's notation, with x along a and y in the plane of a and b.", "The first three moduli are a polycrystal's, as Hill's means of Reuss's and Voigt's bounds, and they give the sound speeds and the Debye temperature. The hydrostatic bulk modulus is a single crystal's, in the limit of zero pressure. The minimum conductivity is Cahill's estimate of what vibrations alone would carry in the same solid fully disordered, at high temperature, and isn't the crystal's.", "An elastically stable crystal can still have unstable vibrations.", "The values leave out spin–orbit coupling.", "The remaining notes are on the crystal's structure and ground state.", "In our tests against measurement, r²SCAN bound U₂N₃ too strongly, by 0.12 to 0.15 eV per atom, though it had UN's formation energy right.", "The gap in r²SCAN is typically 20 to 30% too narrow, by our tests.", "With spin–orbit coupling a gap in r²SCAN is usually too narrow, so it needn't be nearer the real one than the gap without."], "caution": "Some of these results are doubtful; see the notes after them.", "structure": {"cell": {"a": 7.031, "c": 18.783}, "sites": [["Ba", "3a", 0, 0, 0], ["Ba", "3a", 0, 0, 0.3812], ["Sr", "3a", 0, 0, 0.5997], ["U", "9b", 0.1667, 0.8333, 0.8333], ["N", "3a", 0, 0, 0.2244], ["N", "3a", 0, 0, 0.775], ["N", "9b", 0.1417, 0.8583, 0.1125], ["N", "9b", 0.1918, 0.8082, 0.5555]], "relaxed_in": "r²SCAN", "starting_structure": "a calculated one from the Alexandria database"}, "values": {"bulk_modulus_GPa": 81.8, "shear_modulus_GPa": 32.3, "young_modulus_GPa": 85.6, "poisson_ratio": 0.33, "elastically_stable": true, "elastic_constants_GPa": {"C11": 192, "C12": 106, "C13": 30.2, "C33": 97.0, "C44": 21.8, "C14": 13.3}, "density_g_per_cm3": 7.36, "hydrostatic_bulk_modulus_GPa": 73.0, "bulk_modulus_bounds_GPa": [73.0, 90.6], "shear_modulus_bounds_GPa": [26.3, 38.3], "universal_anisotropy_index": 2.5, "bulk_over_shear_modulus": 2.53, "young_moduli_along_x_y_z_GPa": [112, 112, 90.9], "linear_compressibilities_along_x_y_z_per_TPa": [2.46, 2.46, 8.78], "longitudinal_sound_speed_km_per_s": 4.12, "transverse_sound_speed_km_per_s": 2.09, "mean_sound_speed_km_per_s": 2.35, "debye_temperature_K": 261, "minimum_lattice_thermal_conductivity_W_per_m_K": 0.65}, "ground_state": {"method": "r²SCAN", "program": "dft", "energy_above_hull_meV_per_atom": 21, "magnetic_order": "none"}, "notes_on_the_results": {"notes": ["The crystal is so anisotropic that its polycrystal's shear modulus, and what follows from that, is only a rough guide."]}, "run_times": {"this_property": ["r²SCAN relaxation in a fixed cell for the elastic constants, 4 runs (14 atoms, 4×4×4 k-mesh): from 23 s (6 steps) to 33 s (7 steps) on 16 vCPUs (Intel Xeon), summing to 2.0 min.", "r²SCAN relaxation in a fixed cell for the elastic constants (14 atoms, 4×4×4 k-mesh, 3 steps): 15 s on 4 vCPUs (AMD EPYC).", "Together these used 32 vCPU-minutes."]}}